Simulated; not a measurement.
{"formula": "C4H9N3O6", "space_group": "P1", "property": "Bader charges", "method": {"name": "r²SCAN+rVV10, with Bader's analysis of the density", "program": "our DFT code", "known_error": "In our tests on over 100 crystals, our DFT code's and VASP's mean charges of an element differed by 0.01 e in the median, and by about 0.3 e at most, in perchlorates, where our DFT code's match a calculation with all the electrons."}, "notes": ["Sites are numbered by element in the order of the structure's list, and are given only where an element's atoms differ by 0.05 e or more.", "A Bader charge is not an oxidation state: in a salt it's usually smaller, and in an alloy it also counts how the atoms share the space.", "Our own script averages the atoms' charges, and gives any maximum of the density on a bond between two like atoms of a non-metal or metalloid to those atoms.", "The remaining notes are on the crystal's structure and ground state.", "In a crystal of molecules, the gap in r²SCAN+rVV10 was typically 35 to 45% narrower than by G₀W₀ in our tests."], "structure": {"cell": {"a": 5.327, "b": 8.003, "c": 10.055, "alpha": 98.39, "beta": 103.53, "gamma": 103.52}, "sites": [["C", "1a", 0, 0, 0], ["C", "1a", 0.0212, 0.7098, 0.0608], ["C", "1a", 0.1048, 0.9089, 0.113], ["C", "1a", 0.144, 0.6588, 0.9445], ["C", "1a", 0.5153, 0.5232, 0.6789], ["C", "1a", 0.5347, 0.2332, 0.5625], ["C", "1a", 0.6226, 0.4316, 0.5717], ["C", "1a", 0.6853, 0.1789, 0.6893], ["H", "1a", -0.0103, 0.4928, 0.1549], ["H", "1a", 0.0568, 0.6817, 0.2665], ["H", "1a", 0.0131, 0.9377, 0.1972], ["H", "1a", 0.1119, 0.1954, 0.9014], ["H", "1a", 0.1453, 0.222, 0.4587], ["H", "1a", 0.1676, 0.0344, 0.512], ["H", "1a", 0.1826, 0.2111, 0.6276], ["H", "1a", 0.302, 0.6322, 0.2071], ["H", "1a", 0.3228, 0.9594, 0.155], ["H", "1a", 0.3717, 0.1689, 0.0338], ["H", "1a", 0.3675, 0.5184, 0.8883], ["H", "1a", 0.3389, 0.7143, 0.7216], ["H", "1a", 0.4396, 0.7072, 0.567], ["H", "1a", 0.5545, 0.4619, 0.4692], ["H", "1a", 0.5809, 0.1659, 0.4721], ["H", "1a", 0.6473, 0.0262, 0.8262], ["H", "1a", 0.8422, 0.4767, 0.6065], ["H", "1a", 0.8031, 0.6634, 0.018], ["O", "1a", 0.0254, 0.8144, 0.426], ["O", "1a", 0.0711, 0.3413, 0.3279], ["O", "1a", 0.1095, 0.7213, 0.8404], ["O", "1a", 0.2857, 0.5477, 0.9696], ["O", "1a", 0.5102, 0.4623, 0.7865], ["O", "1a", 0.5358, 0.0691, 0.7407], ["O", "1a", 0.6452, 0.6551, 0.2851], ["O", "1a", 0.6523, 0.8503, 0.4623], ["O", "1a", 0.7326, 0.1094, 0.2819], ["O", "1a", 0.7466, 0.2868, 0.1373], ["O", "1a", 0.7551, 0.9494, 0.9351], ["O", "1a", 0.9317, 0.2353, 0.7304], ["N", "1a", 0.0988, 0.6238, 0.1786], ["N", "1a", 0.1739, 0.1347, 0.9802], ["N", "1a", 0.2394, 0.1708, 0.5398], ["N", "1a", 0.4204, 0.6563, 0.6517], ["N", "1a", 0.7704, 0.7742, 0.3918], ["N", "1a", 0.8478, 0.2447, 0.2487]], "relaxed_in": "r²SCAN+rVV10", "starting_structure": "a measured one from the Crystallography Open Database"}, "values": {"mean_charges_e": {"C": 0.9, "H": 0.39, "O": -0.91, "N": -0.54}, "charges_of_unlike_sites_e": {"C1": 1.56, "C2": 0.33, "C3": -0.02, "C4": 1.73, "C5": 1.55, "C6": 0.31, "C7": -0.01, "C8": 1.76, "H1": 0.52, "H2": 0.51, "H3": 0.07, "H4": 0.5, "H5": 0.51, "H6": 0.52, "H7": 0.51, "H8": 0.52, "H9": 0.09, "H10": 0.5, "H11": 0.66, "H12": 0.51, "H13": 0.49, "H14": 0.07, "H15": 0.13, "H16": 0.67, "H17": 0.1, "H18": 0.12, "O1": -0.61, "O2": -0.6, "O3": -1.24, "O4": -1.24, "O5": -1.25, "O6": -1.24, "O7": -0.57, "O8": -0.55, "O9": -0.56, "O10": -0.57, "O11": -1.25, "O12": -1.27, "N1": -1.16, "N2": -1.34, "N3": -1.17, "N4": -1.33, "N5": 0.88, "N6": 0.88}, "mean_basin_volumes_Å3": {"C": 6.3, "H": 3.5, "O": 16.6, "N": 11.9}}, "ground_state": {"method": "r²SCAN+rVV10", "program": "our DFT code", "energy_above_hull_meV_per_atom": 282, "magnetic_order": "none"}, "notes_on_the_results": {"notes": ["The basins leave out 3% of the cell, where the density is under 0.001 electrons per bohr³.", "The remaining notes are on the crystal's structure and ground state.", "Its volume ends 5% smaller than in the measured structure from which it began. The calculation leaves out thermal and zero-point expansion."]}, "run_times": {"this_property": ["Our DFT code, r²SCAN+rVV10 single point with Bader charges (44 atoms, 112 k-points): 44 s on 16 vCPUs (AMD EPYC)."]}}